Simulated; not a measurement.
{"property": "binding of a point defect to a dislocation", "host": "Si", "host_structure": "diamond-cubic", "dislocation": "perfect screw dislocation", "burgers_vector": "1/2⟨110⟩, 3.85 Å long", "line": "⟨110⟩", "form": "glide set, reconstructed with a double period, which in r²SCAN lies 0.08 eV/Å above the lowest form found", "defect": "interstitial Cr", "series": ["Interstitials at the perfect screw dislocation (glide set) in Si, by defect", "Interstitial Cr at the dislocations of Si, by dislocation", "Interstitial Cr at the perfect screw dislocation (glide set) in diamond-cubic elements, by host"], "definition": "The defect's energy in the perfect crystal less that at its best place found at the core, each over the same cell without it, so that a positive value means attraction. The defect is defined by the atoms added and removed, and may take any shape. The main value has the Fermi level at the middle of each method's own gap, and on each side the charge that HSE06 makes stable there, among those found. The cores' own bands keep their filling.", "cell": "A periodic cell of 576 atoms, 15.4 Å long along the line, has two straight dislocations of opposite sign. Each lies 19 Å from the nearest other, and the cell was strained to cancel its mean stress, except along the line. They were begun undissociated, and the cell is too small for widely split partials. One dislocation takes the defect.", "method": "Plane-wave PAW DFT in our DFT code, at 0 K, with no vibrations or spin–orbit coupling. Every run has a cutoff of 330 eV (the middle of its fade, and below the program's default for many elements) and Gaussian smearing of 0.01 eV. r²SCAN relaxed the structures, at its own lattice. The values in HSE06 and a dielectric-dependent r²SCAN hybrid (8.5% exact exchange, which is 1/ε∞ in r²SCAN) are single points on those. Each supercell's energy follows our DFT code's search for lower electronic states, magnetic ones included. The reference is a perfect supercell of 576 atoms with the same length along the line. Forces are under 0.02 eV/Å, at the k-point (¼, ¼, ¼). Charged cells have Kumagai and Oba's correction, with r²SCAN's static permittivity (a mean of 11.7), and the two cells are aligned by the potential at the atoms farthest from the cores. A charge counts only where our own test finds its carriers bound to the defect, and not spread through the cell or along a core. A carrier that only a hybrid's own relaxation would trap is missed.", "search": "At the core the learned potential PET-OMat made 96 relaxations, from unlike hollows and other places and from random leaps. At each charge of the main search another learned potential relaxed 76 starts. In 72 more in all, the interstitial had changed places with a near atom. DFT relaxed 15 structures: the lowest of those, and at other charges its own lowest. The perfect crystal was searched likewise, with 3 in DFT.", "known_errors": "This kind of calculation missed its small check against measurements. In Si, r²SCAN binds neutral O 44% and neutral B 90% more strongly than measured, and neutral Au 53% more weakly, though measurements average over sites. A weaker check of sites, mostly against images of nitride alloys, passed with 9 of 10: in eight cases in GaN, AlN and diamond (four from one experiment) r²SCAN puts the solute on the observed side of the core, as its size alone would, and in GaN it picks the dislocation that gathers more Al, but not the one that gathers more Mg. Binding energies in other hosts, and the charge levels, are unchecked. In 15 repeats, a cell with 1.8 times the atoms changed r²SCAN's binding by 0.025 eV (3%) on average, and by up to 0.08 eV (20%) for a charged dopant in GaAs. In 5, a longer line changed it by 0.016 eV (1%) on average. In 29 random cases, two searches from different seeds, one twice as wide and neither with exchanges of atoms, gave main values within 0.05 eV in 25. For a vacancy and an interstitial in SiC they differed by 0.6 and 0.7 eV (19 and 66%). In 6 cases the energy at some charge differed by over 0.1 eV, so the other charges and the levels are less sure. On 67 bindings in 14 semiconductors, r²SCAN in VASP differed by 0.024 eV (2%) on average, and at most by 0.18 eV (43%), for Cu in InP. That leaves out five in which VASP ended in another spin state, and those in which it gave no value. In 58 tests of r²SCAN, PBEsol and RPBE on small cells, these settings gave forces within 0.5% of those at 600 eV with the default cores.", "doubts": ["Some of these results are doubtful; see the notes after them."], "charge": {"at_the_core": 1, "in_the_perfect_crystal": 1}, "binding_energy_eV": {"r²SCAN": 0.67, "HSE06": 0.78, "dielectric-dependent r²SCAN hybrid": 0.72}, "agreement": "All find attraction. They span 0.11 eV, or 15% of their mean size.", "by_charge": {"+2": {"r²SCAN at the core": "leaves holes in a band", "r²SCAN in the perfect crystal": "not calculated"}, "+1": {"r²SCAN at the core": "10 Si at 2.66–3.22 Å, 5.0 μB", "r²SCAN in the perfect crystal": "10 Si at 2.47–2.75 Å, 5.0 μB", "binding_eV": {"r²SCAN": 0.67, "HSE06": 0.78}}, "0": {"r²SCAN at the core": "8 Si at 2.50–3.03 Å, 4.0 μB", "r²SCAN in the perfect crystal": "10 Si at 2.46–2.75 Å, 4.0 μB", "binding_eV": {"r²SCAN": 1.0}}, "−1": {"r²SCAN at the core": "not calculated", "r²SCAN in the perfect crystal": "leaves electrons in a band"}}, "charge_levels": {"about": "Transitions between the charges that count, in eV above the perfect crystal's valence edge, so with no shallow, hydrogen-like ones. HSE06 has only the charges that r²SCAN makes stable, or nearly so, in or near its gap, at the core or in the crystal. The core's are given only within the window in which the clean core stays neutral, as judged by the clean array's bands and by opening a bond to trap two carriers.", "r²SCAN": {"crystal's_gap": 0.77, "in_the_perfect_crystal": {"+1/0": 0.71}, "window": [0.21, 0.57], "at_the_core": {"+1/0": 0.38}, "binding_eV_with_the_Fermi_level_at_the_window's_ends": [0.67, 0.86]}, "HSE06": {"crystal's_gap": 1.15, "in_the_perfect_crystal": "none found", "window": [0.22, 0.95], "at_the_core": {"+1/0": 0.71}, "binding_eV_with_the_Fermi_level_at_the_window's_ends": [0.78, 1.02]}}, "by_place": {"about": "r²SCAN's binding at each unlike place that it relaxed, with the charge +1 there and in the perfect crystal.", "columns": ["x from the core's middle (Å)", "y", "the clean site's volume (% over the crystal's)", "nearest atoms", "binding (eV)"], "rows": [[1.1, -0.7, 4.7, "10 Si at 2.66–3.22 Å", 0.67], [-0.9, -3.7, 2.2, "9 Si at 2.65–2.91 Å", 0.52], [0.2, 1.6, 3.4, "8 Si at 2.55–2.81 Å", 0.5], [-3.9, -2.0, 1.0, "9 Si at 2.42–2.92 Å", 0.14]]}, "structures_in_r²SCAN": {"about": "Of the main states. Atoms are given in Å from the guest, with z along the line, and at the core y normal to {111}. The crystal's nearest neighbours are 2.36 Å apart. An interstitial's clean site is the six nearest atoms of the clean cell. A Löwdin charge depends on its basis, and suits only a comparison of the two places.", "clean_core": {"period_ang": 7.7, "in_7.70_ang_of_line": {"rings_of_3_4_5_or_7_atoms": {"5": 4, "7": 8}, "atoms_without_their_four_usual_neighbours": {}}, "shortest_and_longest_bonds_ang": {"Si–Si": [2.29, 2.52]}, "least_and_greatest_bond_angle_deg": [92, 126]}, "at_the_core": {"ang_from_the_core's_middle": 1.3, "clean_site's_Voronoi_volume_percent_over_the_crystal's": 4.7, "electron's_potential_energy_at_the_clean_site_over_the_far_atoms'_eV": -0.14, "nearest_atoms": "10 Si at 2.66–3.22 Å", "host_atoms_that_moved_over_0.3_bonds": 0, "Lowdin_charge_e": 0.79, "moment_added_to_the_cell_muB": 5.0, "guest's_Hirshfeld_moment_muB": 3.89, "charge_correction_eV": 0.06, "atoms": ["Cr 0.00 0.00 0.00", "Si -1.92 1.29 1.32", "Si 1.69 1.09 -1.75", "Si -1.91 1.28 -1.37", "Si -0.49 -2.05 1.68", "Si -0.35 0.19 2.68", "Si -0.36 0.17 -2.73", "Si 2.77 0.26 0.23", "Si 0.65 -2.79 -0.30", "Si 1.78 1.09 2.30", "Si -0.45 -2.14 -2.36", "Si 2.89 -2.09 -0.05", "Si 1.61 3.40 -1.06", "Si -2.68 -2.78 1.00"]}, "in_the_perfect_crystal": {"nearest_atoms": "10 Si at 2.47–2.75 Å", "host_atoms_that_moved_over_0.3_bonds": 0, "Lowdin_charge_e": 0.72, "moment_added_to_the_cell_muB": 5.0, "guest's_Hirshfeld_moment_muB": 3.52, "charge_correction_eV": 0.07, "atoms": ["Cr 0.00 0.00 0.00", "Si -1.17 0.82 2.02", "Si -1.16 0.82 -2.02", "Si 0.00 -2.47 0.00", "Si 2.33 0.82 0.00", "Si -1.12 -1.59 1.94", "Si 1.12 1.59 1.94", "Si -2.24 1.59 0.00", "Si 2.24 -1.59 0.00", "Si -1.12 -1.59 -1.94", "Si 1.12 1.59 -1.94"]}}, "notes_on_the_results": {"doubts": ["With the guest taken out again, the dislocation relaxed up to 0.46 eV below the clean cell in r²SCAN. In every method such a fall is taken off the binding of each state whose core has changed in that way, which the main one's hasn't. A state that is only about halfway there is unsure by the whole fall, and a level includes any difference between its two charges' falls."]}, "run_times": ["r²SCAN relaxation of the host alone in the dipole's cell, with a search for lower electronic states, in our DFT code (576 atoms): 301 s on 32 vCPUs (AMD EPYC).", "a search of a defect's sites and shapes, with the learned potential PET-OMat, 2 runs (576 atoms): 224 to 231 s each on 16 vCPUs (AMD EPYC, Intel Xeon).", "r²SCAN relaxation of the defect in the dipole's cell, with a search for lower electronic states, in our DFT code, 11 runs (577 atoms): 1,077 to 2,168 s each on 32 vCPUs (AMD EPYC, Intel Xeon).", "relaxations with a learned potential, and not DFT, 13 runs (577 atoms): 5 to 23 s each on one shared H100.", "r²SCAN relaxation of the defect in the dipole's cell, with a search for lower electronic states, in our DFT code, 4 runs (577 atoms): 48 to 83 s each on one H100.", "r²SCAN relaxation of the host after the guest has left, in the dipole's cell, with a search for lower electronic states, in our DFT code (576 atoms): 407 s on 32 vCPUs (AMD EPYC).", "HSE06 single point of the defect in the dipole's cell, with a search for lower electronic states, in our DFT code, 2 runs (577 atoms): 121 to 187 s each on one H100.", "HSE06 single point of the host alone in the dipole's cell, with a search for lower electronic states, in our DFT code (576 atoms): 44 s on one H200.", "r²SCAN relaxation of carriers that the clean core traps, in the dipole's cell, with a search for lower electronic states, in our DFT code, 2 runs (576 atoms): 362 to 719 s each on 32 vCPUs (AMD EPYC).", "dielectric-dependent r²SCAN hybrid single point of the defect in the dipole's cell, with a search for lower electronic states, in our DFT code (577 atoms): 157 s on one H100.", "dielectric-dependent r²SCAN hybrid single point of the host alone in the dipole's cell, with a search for lower electronic states, in our DFT code (576 atoms): 59 s on one H200.", "r²SCAN relaxation of the host alone in the perfect supercell, with a search for lower electronic states, in our DFT code (576 atoms): 321 s on 32 vCPUs (AMD EPYC).", "r²SCAN relaxation of the defect in the perfect supercell, with a search for lower electronic states, in our DFT code, 3 runs (577 atoms): 1,171 to 1,380 s each on 32 vCPUs (AMD EPYC).", "HSE06 single point of the defect in the perfect supercell, with a search for lower electronic states, in our DFT code (577 atoms): 104 s on one H200.", "HSE06 single point of the host alone in the perfect supercell, with a search for lower electronic states, in our DFT code (576 atoms): 47 s on one H100.", "HSE06 single point of the defect in the perfect supercell, with a search for lower electronic states, in our DFT code (577 atoms): 140 s on one H100.", "dielectric-dependent r²SCAN hybrid single point of the defect in the perfect supercell, with a search for lower electronic states, in our DFT code (577 atoms): 132 s on one H100.", "dielectric-dependent r²SCAN hybrid single point of the host alone in the perfect supercell, with a search for lower electronic states, in our DFT code (576 atoms): 56 s on one H200."]}